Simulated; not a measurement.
{"formula": "SrNb2O6", "space_group": "P2_1/c", "property": "surface energy and band edges", "of": {"face": "(0 1 2)", "termination": "2 O, with SrO2 at 0.18 Å beneath it as cut"}, "method": {"name": "r²SCAN on a slab, with HSE06 for the band edges that are marked so", "program": "dft", "known_error": "In our tests on ten faces, ionisation energies were on average 0.4 eV off in HSE06 and 0.8 in r²SCAN, and up to 1.1 and 1.7 too low (MgO), and seven faces' affinities 0.3 and 0.4 eV off on average, and up to 0.9 and 1.2; the surface energy is untested."}, "notes": ["Those differ slightly, which adds to the error of any difference between the runs, and can by itself fail a check.", "The band edges are the crystal's own, and leave out the face's states in the gap.", "The cut breaks 8.2 Sr–O (2.54 to 2.65 Å) and 6.6 Nb–O (2.05 to 2.17 Å) bonds per nm², for the two new faces together.", "The slab is bare and stoichiometric. A learned potential (PET-OMat) chose its cut and starting positions, from which r²SCAN relaxed it, with its middle held. A reconstruction may have been missed.", "The remaining notes are on the crystal's structure and ground state.", "In a wide-gap oxide of Ti, V, Nb, Ta, Mo or W, the gap in r²SCAN is typically 0 to 15% below the measured edge of absorption, by our tests."], "structure": {"cell": {"a": 7.717, "b": 5.601, "c": 11.046, "beta": 90.32}, "sites": [["Sr", "4e", 0.2499, 0.0352, 0.0391], ["Nb", "4e", 0.0122, 0.5258, 0.144], ["Nb", "4e", 0.4765, 0.0336, 0.3573], ["O", "4e", 0.0336, 0.7187, 0.9743], ["O", "4e", 0.0483, 0.6373, 0.712], ["O", "4e", 0.2486, 0.1408, 0.3711], ["O", "4e", 0.2508, 0.0328, 0.6462], ["O", "4e", 0.4491, 0.6421, 0.7129], ["O", "4e", 0.4668, 0.7195, 0.9743]], "relaxed_in": "r²SCAN", "starting_structure": "a measured one from the Crystallography Open Database", "slab": {"atoms": 180, "thickness_A": 19.7, "surface_cell": {"a": 7.72, "b": 15.73, "gamma": 90.2}}}, "values": {"surface_energy_J_per_m2": 0.85, "ionisation_energy_eV": 6.53, "electron_affinity_eV": 2.99, "ionisation_energy_hse06_eV": 7.26, "electron_affinity_hse06_eV": 2.72, "gap_at_face_eV": 3.09, "filled_surface_states_above_valence_top_eV": 0.44, "tensile_surface_stress_averaged_over_directions_N_per_m": 1.7, "outer_atoms_move_out_from_slab_middle_A": {"O": 0.04}}, "ground_state": {"method": "r²SCAN", "program": "dft", "energy_above_hull_meV_per_atom": 0, "magnetic_order": "none"}, "run_times": {"this_property": ["The learned potential PET-OMat, first guess at the structure, which DFT may not use (36 atoms): 9 s on 4 vCPUs (Intel Xeon).", "The learned potential PET-OMat, screening and relaxations of candidate slabs, 4 runs: from 1.9 min (at most 128 atoms, 1 face) to 18 min (at most 128 atoms, 12 faces) on 16 vCPUs (AMD EPYC), summing to 29 min.", "r²SCAN relaxation in a fixed cell, 6 runs (cell with vacuum): from 21 s (36 atoms, 9 k-points, 8 steps) to 4.5 min (180 atoms, 6 k-points, 8 steps) on 16 vCPUs, summing to 9.3 min.", "r²SCAN single point, 4 runs: from 22 s (36 atoms, 32 k-points) to 2.4 min (108 atoms, 6 k-points, cell with vacuum) on 4 vCPUs, summing to 4.2 min.", "r²SCAN single point, 8 runs: from 10 s (36 atoms, 36 k-points) to 88 s (180 atoms, 6 k-points, cell with vacuum) on 16 vCPUs (AMD EPYC), summing to 4.4 min.", "r²SCAN single point with band energies, 3 runs (cell with vacuum): from 67 s (72 atoms, 12 k-points, bands at 29 k-points) to 4.2 min (180 atoms, 6 k-points, bands at 17 k-points) on 16 vCPUs (AMD EPYC), summing to 7.1 min.", "r²SCAN single point with band energies (36 atoms, 18 k-points, bands at 1 k-point): 15 s on 4 vCPUs (AMD EPYC).", "HSE06 single point (36 atoms, 18 k-points): 22 s on 16 vCPUs (AMD EPYC).", "HSE06 single point (108 atoms, 2 k-points, cell with vacuum): 80 min on 32 vCPUs (AMD EPYC).", "HSE06 single point, 2 runs (cell with vacuum): 5.9 min (36 atoms, 6 k-points) and 61 min (72 atoms, 3 k-points) on 16 vCPUs (AMD EPYC).", "Together these used 74 vCPU-hours.", "These runs were for 3 cuts of its faces together."]}}